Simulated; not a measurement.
{"formula": "Ba2Sr4Sb3F2", "space_group": "I4/mmm", "property": "Bader charges", "method": {"name": "r²SCAN+rVV10, with Bader's analysis of the density", "program": "our DFT code", "known_error": "In our tests on over 100 crystals, our DFT code's and VASP's mean charges of an element differed by 0.01 e in the median, and by about 0.3 e at most, in perchlorates, where our DFT code's match a calculation with all the electrons."}, "notes": ["Sites are numbered by element in the order of the structure's list, and are given only where an element's atoms differ by 0.05 e or more.", "A Bader charge is not an oxidation state: in a salt it's usually smaller, and in an alloy it also counts how the atoms share the space.", "Our own script averages the atoms' charges, and gives any maximum of the density on a bond between two like atoms of a non-metal or metalloid to those atoms.", "Electrons between the atoms, as in an electride, count as an atom's unless the density has a maximum there.", "The values leave out spin–orbit coupling."], "values": {"mean_charges_e": {"Ba": 1.26, "Sr": 1.4, "Sb": -2.1, "F": -0.91}, "charges_of_unlike_sites_e": {"Sb1": -2.2, "Sb2": -2.04}, "mean_basin_volumes_Å3": {"Ba": 32.4, "Sr": 20.2, "Sb": 57.2, "F": 16.0}}, "structure": {"cell": {"a": 5.094, "c": 26.897}, "sites": [["Ba", "4e", 0, 0, 0.2994], ["Sr", "8g", 0, 0.5, 0.0799], ["Sb", "2a", 0, 0, 0], ["Sb", "4e", 0, 0, 0.1674], ["F", "4e", 0, 0, 0.4067]], "relaxed_in": "r²SCAN+rVV10", "starting_structure": "a calculated one from the Alexandria database"}, "ground_state": {"method": "r²SCAN+rVV10", "program": "our DFT code", "energy_above_hull_meV_per_atom": 47, "magnetic_order": "none"}, "run_times": {"this_property": ["Our DFT code, r²SCAN+rVV10 single point with Bader charges (11 atoms, 256 k-points): 33 s on 4 vCPUs (AMD EPYC)."]}}